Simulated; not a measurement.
{"formula": "ScNi2In2", "space_group": "P4/nmm", "property": "relaxed structure and formation energy", "method": {"name": "r²SCAN", "program": "dft", "known_error": "On alloys and other crystals with few anions or none in our tests, it missed measured formation enthalpies by 0.05 eV per atom and volumes by 1.5% on average. Its competing phases and elements may have used any of our builds. Put on one zero, their energies agreed within 0.13 meV per atom in nine of ten, but about one magnetic run in fifty ended in another state."}, "notes": ["The hull is built from a list of measured and predicted phases of these elements, in the same method. Most of those were relaxed by a learned potential and then loosely by DFT, which in a few left the potential's cell as it was.", "In our tests the cohesive energies of 22 transition metals missed by 0.4 eV per atom on average, and a compound carries its elements' errors in proportion.", "The states at the Fermi level are averaged over about 0.1 eV.", "A label such as Ni1 counts that element's sites, in the structure's order.", "The formation energy is relative to hcp Sc (ferromagnetic in r²SCAN, unlike the real metal; the moments lower that metal by about 40 meV per Sc atom), ferromagnetic fcc Ni and tetragonal In."], "caution": "Some of these results are doubtful; see the notes after them.", "structure": {"origin_choice": 2, "cell": {"a": 3.942, "c": 11.649}, "sites": [["Sc", "2c", 0.25, 0.25, 0.2745], ["Ni", "2a", 0.75, 0.25, 0], ["Ni", "2c", 0.25, 0.25, 0.6508], ["In", "2b", 0.75, 0.25, 0.5], ["In", "2c", 0.25, 0.25, 0.8625]], "relaxed_in": "r²SCAN", "before_relaxation": {"source": "a guess, made by putting other elements into a known structure and scaling its cell", "space_group": "P4/nmm", "origin_choice": 2, "cell": {"a": 4.207, "c": 10.264}, "sites": [["Sc", "2c", 0.25, 0.25, 0.2481], ["Ni", "2a", 0.75, 0.25, 0], ["Ni", "2c", 0.25, 0.25, 0.6349], ["In", "2b", 0.75, 0.25, 0.5], ["In", "2c", 0.25, 0.25, 0.8725]]}}, "values": {"formation_energy_eV_per_atom": -0.181, "energy_above_hull_meV_per_atom": 239, "cohesive_energy_eV_per_atom": 3.81, "band_gap_eV": 0.0, "states_at_fermi_level_per_eV_per_atom": 0.56, "unenhanced_sommerfeld_coefficient_mJ_per_K2_per_mol_of_atoms": 1.33, "density_g_per_cm3": 7.19, "volume_Å3_per_atom": 18.1, "magnetic_order": "none", "dimensions_of_bonding": 3, "is_polar": false, "nearest_neighbours_Å": {"Ni–In": 2.47, "Sc–Ni": 2.92}, "neighbours": {"Sc": "4 Ni at 2.92 Å and 8 In (4 at 3.21 and 4 at 3.28 Å)", "Ni1": "4 In at 2.54 Å and 4 Ni at 2.79 Å", "Ni2": "5 In (1 at 2.47 and 4 at 2.64 Å) and 4 Sc at 2.92 Å", "In1": "4 Ni at 2.64 Å, 4 In at 2.79 Å and 4 Sc at 3.28 Å [cuboctahedron]", "In2": "5 Ni (1 at 2.47 and 4 at 2.54 Å) and 4 Sc at 3.21 Å"}, "shortest_distances_of_other_pairs_Å": {"Sc–Sc": 3.94}, "lowest_mixture_of_other_formulas": [{"formula": "Sc3Ni2In4", "space_group": "P-6", "share_of_atoms": 0.45, "formation_energy_eV_per_atom": -0.542, "structure_is_from": "our own calculations"}, {"formula": "ScNi4In", "space_group": "F-43m", "share_of_atoms": 0.3, "formation_energy_eV_per_atom": -0.4, "structure_is_from": "the Materials Project"}, {"formula": "Ni2In3", "space_group": "P-3m1", "share_of_atoms": 0.25, "formation_energy_eV_per_atom": -0.223, "structure_is_from": "the Materials Project"}], "energy_above_that_mixture_meV_per_atom": 239}, "notes_on_the_results": {"notes": ["DFT reaches this structure both by itself and after a learned potential has taken the relaxation's first steps. No distortion of lower symmetry was looked for, except any that an order of spins or orbitals brings, so the crystal may be unstable against one.", "In a separate calculation of its elastic constants at 0 K, a strain lowered the structure's energy, so it came out mechanically unstable. These values are for it undistorted.", "The crystal's relaxation moved far from the starting structure.", "Another structure of this formula, one from Alexandria in space group P-3m1, lies 226 meV per atom below the crystal. That structure has a formation energy of −0.407 eV per atom and 17.6 Å³ per atom, and is listed with 5 atoms in its primitive cell. On its own mesh of k-points, that structure's gap is zero in r²SCAN.", "No lower state came from starting with parallel or opposed spins."]}, "run_times": {"relaxation_and_ground_state": ["The learned potential PET-OMat, first guess at the structure, which DFT may not use (10 atoms): 9 s on 4 vCPUs (Intel Xeon).", "r²SCAN single point, 11 runs (10 atoms): from 7 s (50 k-points, spin-polarised) to 29 s (243 k-points, spin-polarised, light settings) on 4 vCPUs (Intel Xeon), summing to 2.8 min.", "r²SCAN single point, 4 runs (20 atoms, spin-polarised, light settings): from 7 s (98 k-points) to 26 s (100 k-points) on 16 vCPUs, summing to 60 s.", "r²SCAN relaxation, 2 runs (10 atoms): 8 s (100 k-points, 2 steps) and 18 s (196 k-points, 6 steps) on 4 vCPUs (Intel Xeon).", "r²SCAN relaxation, 2 runs (10 atoms, 100 k-points, spin-polarised): 16 s (9 steps) and 23 s (10 steps) on 16 vCPUs (Intel Xeon).", "r²SCAN single point with band energies (10 atoms, 256 k-points, bands at 126 k-points): 5 s on 16 vCPUs (AMD EPYC).", "Together these used 41 vCPU-minutes."]}}